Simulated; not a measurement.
{"formula": "Bi3FeMo2O12", "space_group": "C2/c", "property": "relaxed structure and ground state", "method": {"name": "r²SCAN0", "program": "dft", "in_general": "The crystal is relaxed with density functional theory in a plane-wave PAW code, using r²SCAN0, a hybrid of r²SCAN with a quarter of exact exchange, with spin. DFT starts from a learned potential's guess (PET-MAD or PET-OMat) where that lies near the starting structure, and from the starting structure too where the guess goes far. A few collinear magnetic orders are tried wherever a moment survives, and the relaxation keeps the starting symmetry unless such an order lowers it. All this is at 0 K, for perfectly ordered crystals, without zero-point energy, spin–orbit coupling, a Hubbard U or long-range dispersion forces. Here r²SCAN relaxes each crystal first and searches its magnetic orders. r²SCAN0 then relaxes it again on a coarser k-mesh, and its energy is corrected to the usual mesh by the change that r²SCAN shows between the two. In HSE06, where we tested it, that leaves an error of about 2 meV per atom in an insulator, and up to 20 in a metal. Where both functionals give a crystal no moments and a gap of over 0.15 eV, and r²SCAN shows that the coarser mesh displaces its structure, that is corrected in the same way."}, "caution": "Some of these results are doubtful; see the notes after them.", "values": {"volume_Å3_per_atom": 13.65, "density_g_per_cm3": 7.21, "formation_energy_eV_per_atom": -1.748, "band_gap_eV": 4.78, "magnetic_order": "antiferromagnetic", "net_spin_moment_μB_per_formula_unit": 0.0, "largest_atomic_spin_moment_μB": 3.96}, "structure": {"cell": {"a": 16.87, "b": 11.616, "c": 5.249, "beta": 107.21}, "sites": [["Bi", "4e", 0, 0.1566, 0.25], ["Bi", "8f", 0.1509, 0.3879, 0.4052], ["Fe", "4e", 0, 0.6188, 0.25], ["Mo", "8f", 0.169, 0.1283, 0.9272], ["O", "8f", 0.049, 0.2969, 0.5248], ["O", "8f", 0.0871, 0.459, 0.0053], ["O", "8f", 0.0936, 0.0476, 0.7028], ["O", "8f", 0.1153, 0.2097, 0.1188], ["O", "8f", 0.2162, 0.2128, 0.7413], ["O", "8f", 0.2471, 0.0432, 0.1413]], "relaxed_in": "r²SCAN0", "starting_structure": "a calculated one from the Materials Project", "before_relaxation": {"space_group": "C2/c", "cell": {"a": 17.137, "b": 11.834, "c": 5.348, "beta": 107.61}, "sites": [["Bi", "4e", 0, 0.1559, 0.25], ["Bi", "8f", 0.1519, 0.3876, 0.41], ["Fe", "4e", 0, 0.6181, 0.25], ["Mo", "8f", 0.1681, 0.1284, 0.9244], ["O", "8f", 0.0498, 0.2967, 0.5293], ["O", "8f", 0.0879, 0.4585, 0.0076], ["O", "8f", 0.0904, 0.0475, 0.6969], ["O", "8f", 0.1158, 0.2095, 0.1231], ["O", "8f", 0.2167, 0.2124, 0.737], ["O", "8f", 0.247, 0.0416, 0.1417]]}}, "notes_on_the_results": {"notes": ["Relaxed Bi₃FeMo₂O₁₂: space group C2/c, 36 atoms in the primitive cell, 13.65 Å³ per atom, 7.21 g/cm³", "Neighbours: Bi1 has 8 O (4 at 2.17 to 2.33 and 4 at 2.74 to 2.90 Å). Bi2 has 8 O at 2.22 to 2.83 Å. Fe has 4 O at 1.90 Å [FeO₄ tetrahedron, angles 101 to 123°]. Mo has 4 O (2 at 1.73, 1 at 1.76 and 1 at 1.81 Å) [MoO₄ tetrahedron, angles 106 to 114°]. O1 and O2 have 1 Fe at 1.90 Å and 2 Bi at 2.17 to 2.26 Å. O3, O5 and O6 have 1 Mo at 1.73 to 1.76 Å and 2 Bi at 2.55 to 2.90 Å. O4 has 1 Mo at 1.81 Å and 2 Bi at 2.33 and 2.52 Å. The shortest Bi–Fe distance is 3.53 Å, Bi–Bi 3.62 Å, Bi–Mo 3.74 Å, Fe–Fe 3.81 Å and Mo–Mo 3.85 Å.", "Formation energy: −1.748 eV per atom, from rhombohedral Bi (space group R-3m), ferromagnetic bcc Fe (space group Im-3m), bcc Mo (space group Im-3m) and O₂ molecules.", "Magnetism: undecided, since r²SCAN0 can't rank its best parallel and opposed orders. The results here are for the one that is antiferromagnetic, with no net moment. Spins are opposed in half of the Fe–Fe pairs at 3.81 Å and in all at 5.25 Å. The spins form (1 1 −1) layers 1.2 to 3.5 Å apart, two up and two down. The moments within atomic spheres, whose radii are about 0.4 of each atom's shortest bond and so grow with it, are Fe ±3.96, O1 ±0.12, O2 ±0.12 μB. r²SCAN searched the magnetic orders from ten collinear starts, and its best with opposed spins was then relaxed in r²SCAN0, as were parallel spins. In r²SCAN0 it lies 5.5 meV per Fe below them, give or take 72 on these k-meshes, which is too little to rank them. The order that can't be ranked against this one has a net moment. So that difference isn't given as the energy between orders. In r²SCAN itself, the best order with opposed spins lies 6.4 meV per Fe below parallel spins.", "r²SCAN had relaxed the crystal to 13.82 Å³ per atom.", "Band gap (r²SCAN0): 4.78 eV. Whether it is direct is left open, since the calculated cell, of 72 atoms, is nearly 6 copies of a smaller one, whose bands it folds together. Spin–orbit coupling, which is left out, may narrow this gap. In our tests on 266 insulators with bismuth, pooled over methods from PBE and r²SCAN to hybrids and G₀W₀, it took 0.45 eV off the gap in the median, and up to 1.7. On this structure r²SCAN's gap is 2.22 eV."], "on_the_method": {"caveats": ["Whether it is direct is left open, since the calculated cell, of 72 atoms, is nearly 6 copies of a smaller one, whose bands it folds together. Spin–orbit coupling, which is left out, may narrow this gap. In our tests on 266 insulators with bismuth, pooled over methods from PBE and r²SCAN to hybrids and G₀W₀, it took 0.45 eV off the gap in the median, and up to 1.7."]}}, "run_times": {"this_calculation": ["The learned potential PET-OMat, first guess at the structure, which DFT may not use (36 atoms): 9 s on 4 vCPUs (Intel Xeon).", "r²SCAN single point, 7 runs: from 9 s (36 atoms, 12 k-points, light settings) to 47 s (72 atoms, 6 k-points, spin-polarised, light settings) on 4 vCPUs, summing to 3.2 min.", "r²SCAN single point, 12 runs (spin-polarised): from 7 s (36 atoms, 16 k-points, light settings) to 1.8 min (72 atoms, 48 k-points) on 16 vCPUs, summing to 6.5 min.", "r²SCAN single point (72 atoms, 48 k-points, spin-polarised): 7 s on one H100 GPU.", "r²SCAN relaxation (36 atoms, 24 k-points, spin-polarised, 9 steps): 5 s on one H100 GPU.", "r²SCAN0 single point (72 atoms, 2 k-points, spin-polarised): 70 s on 32 vCPUs (AMD EPYC).", "r²SCAN0 single point (36 atoms, 12 k-points, spin-polarised): 60 s on 16 vCPUs (AMD EPYC).", "PBEsol+U single point (72 atoms, 8 k-points, spin-polarised): 18 s on 16 vCPUs (AMD EPYC).", "PBEsol+U single point (36 atoms, 9 k-points, spin-polarised): 11 s on 4 vCPUs (AMD EPYC).", "r²SCAN0 single point (72 atoms, 2 k-points, spin-polarised): 7.8 min on 32 vCPUs (AMD EPYC).", "r²SCAN0 single point (36 atoms, 12 k-points, spin-polarised): 4.6 min on 16 vCPUs (AMD EPYC).", "r²SCAN0 relaxation (36 atoms, 12 k-points, spin-polarised, 7 steps): 4.5 min on 16 vCPUs (AMD EPYC).", "r²SCAN0 relaxation (72 atoms, 2 k-points, spin-polarised, 8 steps): 4.7 min on 32 vCPUs (Intel Xeon).", "r²SCAN single point with band energies, 3 runs (72 atoms, 48 k-points, spin-polarised): from 2.5 min (bands at 45 k-points) to 3.4 min (bands at 59 k-points) on 16 vCPUs (AMD EPYC), summing to 8.4 min.", "r²SCAN0 single point with band energies (72 atoms, 8 k-points, bands at 3 k-points, spin-polarised): 2.9 min on 32 vCPUs (AMD EPYC).", "Together these used 16 vCPU-hours and 12 s of an H100."]}}